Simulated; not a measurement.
{"material": "amorphous SiO₂/largely crystalline HfO₂ with an oxide layer of 50% Rb and 50% Tb", "family": "dipole layers between amorphous silica and largely crystalline hafnia", "design": {"dopant": "Rb", "codopant": "Tb", "share": 50}, "added_cations_1e14_per_cm2": {"Rb": 3.63, "Tb": 3.63}, "method": "Learned potentials made this structure. NEP89 quenched the two films, and PET-MAD relaxed them, and then, with every mass set to 25 u, melted the middle of the stack at 5000 K, held it at 3200 K for 4.5 ps, cooled it to 1400 K in 9 ps and then to 100 K, and relaxed it. r²SCAN in our DFT code at 500 eV (PAW, Γ point, dipole correction) then relaxed it for up to 12 steps, towards 0.12 eV/Å. Atoms tagged 0 stayed where the potentials put them, and those tagged 2 moved as one body. The undoped stacks' and crystalline oxides' values were calculated beforehand in our DFT code, with the same PAW files. A threshold shift is the vacuum step of a blank, which is the same stack with a layer of HfO₂, less this stack's. The learned potential is poor for open 4f shells, so it melted Y in place of Tb, and only the DFT relaxation tells the two apart. There Tb is trivalent, with its 4f electrons held in the core, so their levels are left out of the gap.", "check_against_measurements": "This method missed its check: for six elements, differences between mean shifts were 0.32 V off, where 0.25 was allowed and predicting no change gives 0.44. That supports a large change's direction, and not its size. The other quantities are unchecked. No measured shift was compared for Rb. No measured shift was compared for Tb.", "limits": "There is no silicon channel, gate metal or fixed charge, and the layer was put at the interface by hand. The potentials have no explicit long-range electrostatics. PET-MAD's energies favour large dipoles more than r²SCAN's do, so it probably exaggerates differences between layers. The slab's free faces can set its gap. The melt's height is fixed by an assumed volume for each oxide, which the added thickness mostly repeats.", "note": "This is one small glass. Its step scatters from glass to glass by 0.6 to 1.2 V, depending on the layer, so only the mean of many is a prediction. A state's shares are as our DFT code divides it among the atoms, and another division would give other shares.", "caution": "Some of these results are doubtful; see the notes after them.", "zero_of_the_shifts": "The blank only adds HfO₂ to HfO₂, which should shift nothing, yet its vacuum step lies 0.26 ± 0.05 V from that of the stack with no layer, for an unknown cause. So the zero of these shifts is unsure by about that much, and those from the blank were mostly more negative than the measured ones.", "threshold_shift_of_all_cells_V": {"mean": -1.155, "standard_error": 0.095, "cells": 125, "mean_from_the_stack_with_no_layer": -0.887}, "r2SCAN": {"vacuum_step_hafnia_less_silica_eV": -1.385, "slab_gap_eV": 3.738, "highest_filled_state_shares": {"O": 0.96, "Si": 0.02, "Hf": 0.0, "Rb": 0.01, "Tb": 0.01}, "lowest_empty_state_shares": {"O": 0.41, "Si": 0.0, "Hf": 0.59, "Rb": 0.0, "Tb": 0.0}, "threshold_shift_V": -0.392, "largest_force_left_eV_per_angstrom": 0.048, "dopants": {"Rb": {"effective_coordination_number": 6.26, "oxygen_bond_angstrom": 2.963, "share_of_its_oxygens_on_Si": 0.63, "share_of_its_oxygens_on_Hf": 0.41}, "Tb": {"effective_coordination_number": 5.16, "oxygen_bond_angstrom": 2.274, "share_of_its_oxygens_on_Si": 0.6, "share_of_its_oxygens_on_Hf": 0.45}}, "Si_O_Si_bridges": 44, "oxygens_on_one_Si": 10, "O_O_bonds": 0}, "structure_from_the_learned_potentials": {"cell_angstrom": [10.5, 10.5, 30.0], "elements": "O O Si O Si Si Si O O O O Si O O O O O O O Si O Si O Si O Si Si O O Si O Si O O O O O Si O O Si O Si Si O O Si O O O O Si Si O O O Si O Si O O O O O O O O Si O Si Si O O O O O Hf O O Hf Hf Hf O O Hf O O O O O Hf O O Hf Hf Hf Hf O O O O O Hf O Hf O O O Hf O O O O O O O Hf Hf Hf Hf Hf O Hf Hf O O O O O O Hf O O Hf O O O Hf O O Hf O O O Rb Rb O O Tb O O O Tb Rb O Rb Tb O Tb O", "tags": "1010111001001001011010101001001001000011101110100000010011100111011000101121211111112112222112121211112112212112222211111121211111112111122111111111111111111111", "positions_angstrom": [[3.542, 1.448, 10.25], [4.858, 1.587, 7.811], [4.909, 6.75, 9.73], [4.294, 5.002, 6.889], [9.381, 2.54, 11.856], [3.75, 1.844, 11.887], [1.721, 7.858, 17.056], [9.667, 4.363, 6.294], [8.791, 8.791, 8.437], [2.475, 1.251, 12.772], [9.619, 6.216, 7.957], [8.195, 3.984, 6.915], [4.035, 5.776, 10.678], [8.882, 0.385, 5.342], [7.023, 5.058, 6.558], [10.09, 2.853, 10.384], [2.601, 3.229, 6.078], [5.091, 1.222, 12.475], [8.994, 1.054, 12.434], [2.325, 1.642, 6.179], [1.83, 9.187, 18.036], [7.65, 1.052, 6.188], [3.154, 7.926, 16.247], [9.894, 7.629, 8.694], [7.57, 9.734, 11.473], [5.708, 5.776, 7.146], [1.197, 8.036, 6.418], [10.083, 6.211, 12.838], [0.794, 8.129, 8.015], [0.125, 5.529, 6.863], [5.62, 7.969, 10.519], [8.999, 10.402, 8.443], [2.305, 1.253, 7.782], [0.963, 4.886, 14.699], [0.942, 1.291, 5.436], [7.701, 0.554, 7.74], [5.988, 5.991, 8.734], [3.509, 1.893, 8.688], [9.517, 8.576, 12.34], [7.721, 6.999, 11.612], [3.458, 5.094, 12.102], [0.524, 9.231, 5.565], [6.763, 8.321, 11.646], [1.631, 10.279, 12.997], [10.148, 3.493, 12.926], [8.339, 3.732, 8.511], [0.545, 4.867, 13.161], [3.242, 3.494, 8.698], [4.696, 9.592, 7.254], [5.389, 7.23, 6.485], [7.774, 2.646, 6.136], [4.857, 0.524, 6.553], [4.173, 8.086, 7.162], [9.244, 5.404, 10.532], [3.883, 7.493, 8.656], [3.593, 0.827, 5.57], [8.864, 3.936, 10.046], [2.114, 6.526, 18.01], [9.361, 6.85, 11.472], [1.544, 5.079, 7.523], [6.196, 0.616, 5.655], [0.776, 9.996, 14.337], [3.862, 3.487, 12.073], [10.227, 7.578, 10.256], [0.556, 6.672, 5.797], [9.357, 0.165, 9.98], [1.817, 5.05, 12.15], [10.387, 0.167, 5.922], [2.803, 8.039, 6.302], [2.924, 4.26, 7.293], [9.404, 10.1, 11.556], [10.269, 0.291, 7.533], [5.0, 2.81, 21.561], [8.637, 1.042, 21.78], [6.108, 4.53, 22.834], [5.364, 6.206, 18.512], [1.833, 6.276, 23.811], [5.067, 6.292, 21.422], [3.569, 1.215, 19.876], [1.802, 6.24, 20.008], [6.747, 9.466, 16.512], [5.364, 4.252, 18.859], [6.817, 4.045, 20.082], [8.544, 8.143, 21.878], [9.518, 1.027, 23.588], [2.487, 9.745, 21.831], [8.961, 2.697, 19.027], [6.106, 1.029, 22.841], [8.304, 2.777, 23.935], [3.162, 8.028, 23.772], [6.996, 6.282, 22.216], [9.884, 9.802, 19.318], [5.853, 7.577, 16.386], [1.833, 9.773, 23.814], [4.109, 8.051, 21.894], [6.996, 2.778, 22.216], [1.895, 2.833, 19.698], [8.302, 6.272, 23.931], [7.888, 6.345, 20.345], [8.434, 6.446, 15.393], [6.813, 2.017, 15.059], [0.45, 7.703, 20.165], [9.52, 4.528, 23.576], [5.182, 9.512, 18.149], [7.479, 6.341, 17.015], [3.158, 1.025, 23.762], [0.081, 2.77, 22.872], [0.395, 7.56, 16.283], [6.996, 9.779, 22.219], [8.586, 4.34, 21.842], [2.587, 6.252, 21.912], [8.301, 9.773, 23.941], [0.08, 6.275, 22.875], [0.08, 9.773, 22.884], [6.105, 8.029, 22.842], [0.793, 4.523, 24.648], [4.125, 4.542, 22.003], [4.084, 1.07, 21.97], [7.478, 2.561, 16.755], [8.886, 4.535, 19.804], [4.314, 7.746, 17.971], [9.247, 3.169, 16.288], [9.518, 8.028, 23.584], [8.781, 8.088, 19.741], [3.16, 4.529, 23.76], [5.024, 9.818, 21.325], [1.61, 3.207, 17.82], [0.878, 1.137, 19.979], [7.939, 8.136, 17.902], [7.404, 0.666, 17.795], [5.395, 0.785, 19.071], [3.307, 7.893, 19.936], [0.793, 1.028, 24.658], [8.614, 0.866, 19.723], [6.67, 4.415, 17.166], [7.462, 9.573, 20.198], [9.171, 5.625, 18.136], [1.832, 2.774, 23.809], [0.792, 8.022, 24.656], [6.724, 1.495, 20.32], [1.36, 9.676, 19.937], [0.598, 4.567, 20.078], [5.255, 2.406, 17.94], [2.555, 2.803, 21.909], [2.367, 9.294, 10.04], [0.229, 0.802, 16.587], [4.096, 5.964, 13.295], [8.155, 9.612, 15.139], [6.712, 0.298, 13.528], [2.792, 9.132, 12.904], [3.464, 4.454, 19.892], [7.962, 3.272, 11.31], [9.722, 8.186, 14.527], [6.887, 4.76, 13.471], [5.371, 10.0, 15.206], [3.908, 2.15, 15.247], [4.205, 8.108, 14.156], [6.038, 8.521, 13.063], [0.222, 4.658, 16.683], [0.591, 10.35, 11.718]]}, "structure_after_r2SCAN": {"cell_angstrom": [10.5, 10.5, 30.0], "elements": "O O Si O Si Si Si O O O O Si O O O O O O O Si O Si O Si O Si Si O O Si O Si O O O O O Si O O Si O Si Si O O Si O O O O Si Si O O O Si O Si O O O O O O O O Si O Si Si O O O O O Hf O O Hf Hf Hf O O Hf O O O O O Hf O O Hf Hf Hf Hf O O O O O Hf O Hf O O O Hf O O O O O O O Hf Hf Hf Hf Hf O Hf Hf O O O O O O Hf O O Hf O O O Hf O O Hf O O O Rb Rb O O Tb O O O Tb Rb O Rb Tb O Tb O", "tags": "1010111001001001011010101001001001000011101110100000010011100111011000101121211111112112222112121211112112212112222211111121211111112111122111111111111111111111", "positions_angstrom": [[3.474, 1.447, 10.24], [4.858, 1.587, 7.811], [4.915, 6.77, 9.715], [4.294, 5.002, 6.889], [9.397, 2.585, 11.831], [3.646, 1.902, 11.847], [1.527, 7.968, 16.823], [9.667, 4.363, 6.294], [8.791, 8.791, 8.437], [2.391, 1.305, 12.75], [9.619, 6.216, 7.957], [8.195, 3.984, 6.915], [4.04, 5.797, 10.653], [8.882, 0.385, 5.342], [7.023, 5.058, 6.558], [10.113, 2.908, 10.37], [2.601, 3.229, 6.078], [5.014, 1.328, 12.394], [8.998, 1.104, 12.405], [2.325, 1.642, 6.179], [1.567, 9.32, 17.764], [7.65, 1.052, 6.188], [2.947, 8.083, 16.016], [9.894, 7.629, 8.694], [7.542, 9.818, 11.372], [5.708, 5.776, 7.146], [1.197, 8.036, 6.418], [10.004, 6.26, 12.8], [0.794, 8.129, 8.015], [0.125, 5.529, 6.863], [5.591, 8.029, 10.471], [8.999, 10.402, 8.443], [2.305, 1.253, 7.782], [0.982, 4.982, 14.605], [0.942, 1.291, 5.436], [7.701, 0.554, 7.74], [5.988, 5.991, 8.734], [3.509, 1.893, 8.688], [9.459, 8.636, 12.245], [7.682, 7.068, 11.52], [3.385, 5.156, 12.047], [0.524, 9.231, 5.565], [6.747, 8.404, 11.576], [1.585, 10.311, 12.942], [10.162, 3.544, 12.894], [8.339, 3.732, 8.511], [0.513, 4.955, 13.088], [3.242, 3.494, 8.698], [4.696, 9.592, 7.254], [5.389, 7.23, 6.485], [7.774, 2.646, 6.136], [4.857, 0.524, 6.553], [4.173, 8.086, 7.162], [9.178, 5.435, 10.506], [3.883, 7.493, 8.656], [3.593, 0.827, 5.57], [8.863, 3.956, 10.029], [1.981, 6.664, 17.79], [9.315, 6.881, 11.421], [1.544, 5.079, 7.523], [6.196, 0.616, 5.655], [0.716, 10.013, 14.269], [3.721, 3.541, 12.033], [10.254, 7.566, 10.245], [0.556, 6.672, 5.797], [9.351, 0.234, 9.951], [1.743, 5.182, 12.036], [10.387, 0.167, 5.922], [2.803, 8.039, 6.302], [2.924, 4.26, 7.293], [9.376, 10.162, 11.506], [10.269, 0.291, 7.533], [4.774, 2.993, 21.287], [8.44, 1.212, 21.518], [5.879, 4.715, 22.564], [5.144, 6.354, 18.256], [1.604, 6.462, 23.541], [4.842, 6.485, 21.153], [3.358, 1.404, 19.62], [1.6, 6.379, 19.765], [6.596, 9.646, 16.357], [5.133, 4.395, 18.586], [6.593, 4.233, 19.797], [8.314, 8.329, 21.613], [9.289, 1.213, 23.319], [2.268, 9.931, 21.571], [8.72, 2.877, 18.736], [5.877, 1.215, 22.572], [8.075, 2.963, 23.666], [2.934, 8.213, 23.503], [6.767, 6.468, 21.946], [9.675, 9.945, 19.052], [5.616, 7.755, 16.15], [1.604, 9.959, 23.545], [3.883, 8.245, 21.63], [6.768, 2.964, 21.947], [1.712, 2.948, 19.453], [8.073, 6.457, 23.662], [7.673, 6.519, 20.106], [8.137, 6.627, 15.141], [6.746, 2.192, 14.868], [0.236, 7.844, 19.914], [9.291, 4.713, 23.306], [4.984, 9.672, 17.932], [7.223, 6.487, 16.77], [2.93, 1.211, 23.492], [-0.147, 2.955, 22.603], [0.206, 7.501, 16.12], [6.768, 9.965, 21.95], [8.362, 4.508, 21.571], [2.37, 6.436, 21.656], [8.073, 9.959, 23.672], [-0.148, 6.461, 22.606], [-0.149, 9.959, 22.614], [5.877, 8.215, 22.573], [0.564, 4.708, 24.379], [3.909, 4.731, 21.741], [3.855, 1.26, 21.715], [7.355, 2.755, 16.569], [8.661, 4.709, 19.538], [4.119, 7.905, 17.729], [9.098, 3.408, 16.08], [9.29, 8.213, 23.315], [8.569, 8.255, 19.486], [2.932, 4.715, 23.491], [4.81, 10.019, 21.026], [1.484, 3.323, 17.579], [0.638, 1.282, 19.716], [7.703, 8.278, 17.673], [7.231, 0.83, 17.591], [5.226, 0.919, 18.879], [3.068, 8.102, 19.691], [0.564, 1.213, 24.388], [8.449, 1.04, 19.468], [6.432, 4.566, 16.893], [7.25, 9.767, 19.93], [8.914, 5.811, 17.895], [1.603, 2.96, 23.539], [0.563, 8.208, 24.386], [6.56, 1.695, 20.087], [1.141, 9.8, 19.673], [0.38, 4.728, 19.769], [5.079, 2.533, 17.734], [2.329, 2.974, 21.647], [2.351, 9.304, 10.004], [0.068, 1.019, 16.329], [4.029, 6.007, 13.248], [8.056, 9.802, 15.041], [6.669, 0.446, 13.399], [2.753, 9.192, 12.803], [3.238, 4.63, 19.652], [7.967, 3.278, 11.281], [9.536, 8.297, 14.424], [6.765, 4.807, 13.299], [5.264, 10.192, 15.038], [3.756, 2.286, 15.145], [4.188, 8.168, 14.058], [6.052, 8.611, 13.001], [0.122, 4.852, 16.555], [0.561, 10.389, 11.661]]}, "notes_on_the_results": {"known_limit": "Where our DFT code holds a lanthanide's 4f shell in the core, it uses pslibrary's PAW files with an added f projector. That projector was set by agreement with VASP, so a repeat in VASP isn't wholly independent. "}, "run_times": ["melt and quench of 2 cells with the learned potential PET-MAD, 64 runs (160 atoms): 2,003 to 4,885 s each on 4 vCPUs (AMD EPYC, Intel Xeon).", "r²SCAN relaxation in our DFT code, 125 runs (160 atoms): 117 to 984 s each on 16 vCPUs (AMD EPYC, Intel Xeon).", "HSE06 single point in our DFT code, 4 runs (160 atoms): 508 to 634 s each on 16 vCPUs (AMD EPYC)."]}